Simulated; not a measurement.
{"formula": "Ti5CrGa2", "space_group": "P-4m2", "property": "electric field gradients and quadrupole couplings", "method": {"name": "r²SCAN", "program": "dft", "known_error": "In our tests on 74 crystals, none a known magnet or with a U, 83 quadrupole couplings lay typically 10% from the measured ones, but small ones can be far off, and in four salts with nearly degenerate d orbitals Fe's Mössbauer splittings were mostly 1.6 to 3 times too large."}, "notes": ["The gradients are for atoms at rest. Vzz is the tensor's principal value of largest size. A coupling is the size of eQVzz/h, for the isotope's tabulated quadrupole moment Q (Stone, IAEA, INDC(NDS)-0833, 2021). A site's number counts its element's sites in the structure's order.", "The remaining notes are on the crystal's structure and ground state.", "r²SCAN puts the magnetic metals Cr, Fe and Co too low in energy beside many of their compounds, so one that has been made can seem unstable, most of all where that element is among its competing phases.", "r²SCAN can give a metal moments that are too large, or that the real one lacks, and can choose the wrong order."], "caution": "Some of these results are doubtful; see the notes after them.", "structure": {"cell": {"a": 5.014, "c": 5.047}, "sites": [["Ti", "1a", 0, 0, 0], ["Ti", "4k", 0.2485, 0.5, 0.2554], ["Cr", "1d", 0, 0, 0.5], ["Ga", "2g", 0, 0.5, 0.7502]], "relaxed_in": "r²SCAN", "starting_structure": "a calculated one from the Open Quantum Materials Database"}, "values": {"sites": {"Ti1": {"Vzz_1e21_V_per_m2": -0.25, "asymmetry": 0.23, "isotope": "49Ti", "quadrupole_coupling_size_MHz": 1.47, "highest_NQR_line_MHz": 0.312}, "Ti2": {"Vzz_1e21_V_per_m2": 4.27, "asymmetry": 0.16, "isotope": "49Ti", "quadrupole_coupling_size_MHz": 25.5, "highest_NQR_line_MHz": 5.45}, "Cr": {"Vzz_1e21_V_per_m2": 2.14, "asymmetry": 0.26, "isotope": "53Cr", "quadrupole_coupling_size_MHz": 7.75, "highest_NQR_line_MHz": 3.91}, "Ga": {"Vzz_1e21_V_per_m2": 2.26, "asymmetry": 0.78, "Vzz_axis": "at right angles to c", "isotope": "69Ga", "quadrupole_coupling_size_MHz": 9.33, "highest_NQR_line_MHz": 5.11}}}, "ground_state": {"method": "r²SCAN", "program": "dft", "energy_above_hull_meV_per_atom": 63, "magnetic_order": "antiferromagnetic"}, "notes_on_the_results": {"notes": ["By Löwdin's projections, Ga's p orbital along the axis of Vzz holds 0.98 electrons, and the two across it 0.99 each on average. These counts move charge from anions to cations, so they compare only between sites with like neighbours, and to about 0.03 electron. In our tests an imbalance of under 0.2 electron followed the gradient poorly.", "At Ti1, Ti2 and Cr, a coarser mesh of k-points may change the gradient by up to a quarter, or by 0.04 × 10²¹ V/m² where it is small.", "The gradients are those of the magnetic state, whose order, uneven filling of the orbitals or slight distortion can give a site a gradient or an asymmetry that the structure's symmetry forbids. Where it makes a site's atoms differ, the largest is given. Vzz runs from −1.48 to +2.26 at Ga and from +2.57 to +4.27 at Ti2. An NQR line leaves out the hyperfine field of that order, which would split it.", "The remaining notes are on the crystal's structure and ground state.", "In its magnetic order, a distortion strains the crystal by up to 1.0%, which is averaged out in the structure that is given."]}, "run_times": {"this_property": ["r²SCAN single point with electric field gradients, 2 runs (16 atoms, spin-polarised): 2.7 min (392 k-points) and 4.0 min (800 k-points) on 16 vCPUs (Intel Xeon).", "r²SCAN single point (16 atoms, 392 k-points, spin-polarised): 3.4 min on 16 vCPUs (Intel Xeon).", "Together these used 2.7 vCPU-hours."]}}